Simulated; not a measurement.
{"formula": "TiCoAl", "space_group": "Pnma", "property": "Bader charges", "method": {"name": "r²SCAN, with Bader's analysis of the density", "program": "our DFT code", "known_error": "In our tests on over 100 crystals, our DFT code's and VASP's mean charges of an element differed by 0.01 e in the median, and by about 0.3 e at most, in perchlorates, where our DFT code's match a calculation with all the electrons."}, "notes": ["A Bader charge is not an oxidation state: in a salt it's usually smaller, and in an alloy it also counts how the atoms share the space.", "Our own script averages the atoms' charges, and gives any maximum of the density on a bond between two like atoms of a non-metal or metalloid to those atoms.", "Electrons between the atoms, as in an electride, count as an atom's unless the density has a maximum there.", "The remaining notes are on the crystal's structure and ground state.", "r²SCAN puts the magnetic metals Cr, Fe and Co too low in energy beside many of their compounds, so one that has been made can seem unstable, most of all where that element is among its competing phases."], "caution": "The crystal's structure or ground state is in some doubt; see the notes after the results.", "structure": {"cell": {"a": 5.737, "b": 4.069, "c": 7.056}, "sites": [["Ti", "4c", 0.026, 0.25, 0.178], ["Co", "4c", 0.2271, 0.25, 0.8965], ["Al", "4c", 0.1467, 0.25, 0.5639]], "relaxed_in": "r²SCAN", "starting_structure": "a calculated one from the Open Quantum Materials Database"}, "values": {"mean_charges_e": {"Ti": 1.3, "Co": -2.73, "Al": 1.44}, "mean_basin_volumes_Å3": {"Ti": 10.5, "Co": 22.6, "Al": 8.1}}, "ground_state": {"method": "r²SCAN", "program": "our DFT code", "energy_above_hull_meV_per_atom": 132, "magnetic_order": "none"}, "notes_on_the_results": {"notes": ["The remaining notes are on the crystal's structure and ground state.", "Another structure of this formula, one from OQMD in space group P-62m, lies 45 meV per atom below the crystal."]}, "run_times": {"this_property": ["Our DFT code, r²SCAN single point with Bader charges (12 atoms, 540 k-points): 90 s on 4 vCPUs (Intel Xeon)."]}}